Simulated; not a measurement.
{"series": "Reduction of Sn(IV) with 1 × fluoride, at a net charge of q, to Sn(II), with no proton", "what_changes": "the net charge q, by protons", "about": "These values are gathered from the members' own records, and the series may have further members that aren't given here. A pair of members is compared in the methods that have both. The methods disagree on it if two put it in opposite orders, each by more than any stated margin, and it's otherwise too close to tell if one is within that margin. Signs are counted likewise. A percentage is null where the mean size is within the margin. Agreement between methods doesn't show that they're right.", "quantities": [{"quantity": "standard potential against the hydrogen electrode, in V, with no outer waters", "methods_and_checks": ["Single points in def2-TZVPD and SMD water, with any CCSD(T) in a local approximation (DLPNO) and near its basis limit, on B3LYP-D4's structures and vibrations of the lowest forms that a learned potential proposed, at 25 °C. Each species' form was chosen by ωB97M-V, allowing for outer waters, and so needn't be its lowest without them, or in another method. Against 76 potentials that were measured, or follow from measured constants, ωB97M-V's values with no outer waters were 0.47 V off on average (83% of their mean size), with a mean error of +0.43. The other methods' average misses were: PBE0-D3(BJ) 0.36, r²SCAN-D4 0.27, LC-ωPBE-D3(BJ) 0.44, CCSD(T) 0.29 (on 12). Between like-charged cases that differ only in the ion or the ligand, the 104 changes were off by 29% of their measured mean size, and 99% of the 83 of 0.2 V or more had the right sign. Within one oxidation state, the 46 changes were off by 18% of their measured mean size, and 100% of the 35 of 0.2 V or more had the right sign. The check of ωB97M-V, whose marks were 0.3 V, 50% and 85%, was missed."], "members": [{"member": "q = +3", "note": "[SnF(H₂O)₅]³⁺ + 2 e⁻ ⇌ [SnF(H₂O)₃]⁺ + 2 H₂O.", "ωB97M-V": 1.19, "PBE0-D3(BJ)": 1.11, "r²SCAN-D4": 1.01, "LC-ωPBE-D3(BJ)": 0.92, "CCSD(T)": 1.06}, {"member": "q = 0", "note": "[SnF(OH)₃(H₂O)₂] + 2 e⁻ ⇌ [SnF(OH)₃]²⁻ + 2 H₂O.", "ωB97M-V": -0.49, "PBE0-D3(BJ)": -0.59, "r²SCAN-D4": -0.66, "LC-ωPBE-D3(BJ)": -0.73, "CCSD(T)": -0.67}], "agreement": {"margin": 0.05, "all methods": {"on_each_member's_sign": {"agree": 2, "disagree": 0}, "on_each_pair's_order": {"agree": 1, "disagree": 0}}, "PBE0-D3(BJ) against ωB97M-V": {"on_each_member's_sign": {"agree": 2, "disagree": 0}, "on_each_pair's_order": {"agree": 1, "disagree": 0}, "mean_difference": -0.09, "mean_absolute_difference_as_percent_of_the_mean_size": 10.7, "mean_absolute_difference_in_changes_between_members_as_percent_of_their_mean_size": 1.2}, "r²SCAN-D4 against ωB97M-V": {"on_each_member's_sign": {"agree": 2, "disagree": 0}, "on_each_pair's_order": {"agree": 1, "disagree": 0}, "mean_difference": -0.175, "mean_absolute_difference_as_percent_of_the_mean_size": 20.8, "mean_absolute_difference_in_changes_between_members_as_percent_of_their_mean_size": 0.6}, "LC-ωPBE-D3(BJ) against ωB97M-V": {"on_each_member's_sign": {"agree": 2, "disagree": 0}, "on_each_pair's_order": {"agree": 1, "disagree": 0}, "mean_difference": -0.255, "mean_absolute_difference_as_percent_of_the_mean_size": 30.4, "mean_absolute_difference_in_changes_between_members_as_percent_of_their_mean_size": 1.8}, "CCSD(T) against ωB97M-V": {"on_each_member's_sign": {"agree": 2, "disagree": 0}, "on_each_pair's_order": {"agree": 1, "disagree": 0}, "mean_difference": -0.155, "mean_absolute_difference_as_percent_of_the_mean_size": 18.5, "mean_absolute_difference_in_changes_between_members_as_percent_of_their_mean_size": 3.0}}}]}